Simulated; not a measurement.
{"formula": "CoIr2Pd", "space_group": "R-3m", "property": "plasma frequency and Fermi velocity", "method": {"name": "r²SCAN", "program": "The DFT code and BoltzTraP2 26.3.1", "known_error": "In our tests on 28 metals, its plasma frequencies missed the measured ones by 13% in the median and were mostly too high, most of all in the magnets Fe and FeSn, at 1.7 and 2.6 times the measured."}, "notes": ["BoltzTraP2 interpolated the bands from 4070 irreducible k-points. The sums over the Fermi surface are at 300 K, without spin–orbit coupling. The plasma frequency is Drude's, unscreened. All electrons are taken to have one mean free path λ, which isn't calculated. Correlations that make electrons heavier are left out.", "These are the figures of the magnetic order that is given, and can change much with that order.", "The remaining notes are on the crystal's structure and ground state.", "r²SCAN puts the magnetic metals Cr, Fe and Co too low in energy beside many of their compounds, so one that has been made can seem unstable, most of all where that element is among its competing phases.", "r²SCAN can give a metal moments that are too large, or that the real one lacks, and can choose the wrong order."], "structure": {"cell": {"a": 2.693, "c": 26.155}, "sites": [["Co", "3a", 0, 0, 0], ["Ir", "6c", 0, 0, 0.2551], ["Pd", "3b", 0, 0, 0.5]], "relaxed_in": "r²SCAN", "starting_structure": "a calculated one from the Alexandria database"}, "values": {"plasma_frequency_eV": 6.01, "rms_fermi_velocity_1e5_m_per_s": 3.88, "resistivity_times_mean_free_path_1e-16_ohm_m2": 6.54, "lowest_plasma_frequency_eV": 3.63, "highest_plasma_frequency_eV": 6.9, "resistivity_times_mean_free_path_along_best_axis_1e-16_ohm_m2": 5.39, "resistivity_times_mean_free_path_along_worst_axis_1e-16_ohm_m2": 11.5}, "ground_state": {"method": "r²SCAN", "program": "dft", "energy_above_hull_meV_per_atom": 71, "magnetic_order": "antiferromagnetic"}, "notes_on_the_results": {"notes": ["The plasma frequency is 6.90 eV in the ab plane and 3.63 along c, with a root mean square of 6.01. On their own k-mesh, these sums have 1.26 states per eV and atom at the Fermi level.", "The resistivity times λ is 5.39 × 10⁻¹⁶ Ω m² in the ab plane and 11.5 along c, with a harmonic mean of 6.54."]}, "run_times": {"this_property": ["r²SCAN single point with band energies, 20 runs (8 atoms, 2,700 k-points, spin-polarised): from 25 s (bands at 282 k-points) to 49 s (bands at 320 k-points) on 16 vCPUs (AMD EPYC), summing to 14 min.", "BoltzTraP2, band interpolation and Boltzmann transport, 4 runs (8 atoms, 36 bands): from 15 s (80 irreducible k-points) to 36 s (1,250 irreducible k-points) on 4 vCPUs (AMD EPYC), summing to 1.8 min.", "BoltzTraP2, band interpolation and Boltzmann transport (8 atoms, 36 bands, 4,070 irreducible k-points): 95 s on 32 vCPUs (Intel Xeon).", "Together these used 4.6 vCPU-hours."]}}